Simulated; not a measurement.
{"fragment": "CHCHC", "formula": "C3H2", "face": "Rh(100)", "about": "Part of a network of reactions for the thermal atomic layer deposition of Rh on itself. The slab was cut from the crystal at rev-vdW-DF2's lattice (a = 3.811 Å), and is 7.6 Å thick, with its lowest 60% of atoms held. In rev-vdW-DF2 its surface energy is 14% above that of the lowest face that was tried, (111). In rev-vdW-DF2's tests of this slab with Cl, CO and an adatom, a finer k-mesh than the energies' moved an energy of adsorption by up to 0.01 eV (0.6%), a wider cell (where the site was the same) by 0.007 eV (0.4%), and more held layers by 0.02 eV (1.1%), where the percentages are of those energies' mean size.", "method": "Plane-wave PAW DFT. rev-vdW-DF2 made the structures and vibrations, from starts that learned potentials proposed, and r²SCAN+rVV10, optB88-vdW and RPBE are single points on those structures. optB88-vdW is close kin to rev-vdW-DF2, so their agreement shows little, and RPBE has no dispersion, so it binds large fragments too weakly. A star marks what is adsorbed. Each fragment is alone in its cell on a clean face, where a film that grows is crowded and rough. Energies are electronic, with no zero-point energy unless they say so. The slab is Rh80, with its lowest 48 atoms held, in a cell of 1.16 nm² by 22.5 Å, with a dipole correction. Its k-mesh is 2×2 shifted for structures and 3×3 for energies, which are extrapolated from a Gaussian smearing of 0.2 eV. Each energy had a search for lower electronic states. rev-vdW-DF2's also tested for a magnet, and the other methods have spin only where it found one. Free molecules and solids were relaxed in rev-vdW-DF2 too, in cells and meshes of their own, and each method has one cutoff for them and the slab. Atoms count as bonded within 1.22 times the sum of their covalent radii plus 0.1 Å, and hollows of different stacking aren't told apart. Wavenumbers are with the slab held still, so by the reduced mass the stretch of a bond to one of its atoms is too low, by up to about half where that atom is much the lighter.", "search": "The learned potential PET-MAD relaxed 112 starts, which were made by docking it at random sites. It then tried 64 changes to the lowest. Another learned potential relaxed 144 more starts. DFT relaxed 3 of the proposed structures.", "known_errors": ["Against 9 binding energies of H, O and small molecules on Ru, Rh and Ir, derived from measurements, the mean absolute error was 0.33 eV (29% of the mean size) in rev-vdW-DF2, 0.49 (43%) in r²SCAN+rVV10, 0.33 (29%) in optB88-vdW and 0.29 (25%) in RPBE. In rev-vdW-DF2, all of them were too strong. RPBE's error is mostly that of NH₃ and two alkanes, which it binds too weakly or not at all. In rev-vdW-DF2, 7 differences between them of over 0.2 eV (0.61 on average) were 25% off, and 100% had the right sign. So rev-vdW-DF2 missed our pass mark (0.2 eV and 25%, with differences under 50% off and 85% right in sign). Trends between faces are barely tested. No measured case had a halogen, a precursor or a large ligand, or was on Mo or a compound.", "A random 75 early fragments were searched again, about three times as hard and from another seed. In rev-vdW-DF2 that found a state over 0.1 eV lower (3% of a mean formation energy) in 6 of them, by at most 0.8 eV. The larger ones among them had had about 50 to 65 starts on PET-MAD, where later ones have 112."], "first_starts_that_became_something_else_on_PET-MAD": {"CCHC* + H*": 7, "CHCC* + H*": 2}, "formation_energy_eV": {"reaction": "3 CH4(g) → CHCHC* + 5 H2(g)", "rev-vdW-DF2": 2.97, "r²SCAN+rVV10": 3.17, "optB88-vdW": 3.07, "RPBE": 4.06, "range": "1.09 eV, 33% of their mean size (0.20 eV without RPBE)", "signs": "agree"}, "in_rev-vdW-DF2": {"bonded": "C to 3 Rh; C to 1 Rh; C to 2 Rh", "bonds_to_the_slab_Å": {"C1–Rh(s)": [1.93, 1.96, 2.33], "C2–Rh(s)": [2.2], "C4–Rh(s)": [2.01, 2.16]}, "own_bonds_Å": {"C1–C2": 1.44, "C2–H3": 1.1, "C2–C4": 1.42, "C4–H5": 1.1}, "bader_charge_e": -0.46, "bader_charges_e": {"C1": -0.33, "C2": -0.05, "H3": 0.08, "C4": -0.22, "H5": 0.06}, "work_function_eV": {"clean": 5.37, "with_it": 5.02}, "d_band_centre_of_the_bonded_atoms_when_clean_eV": -1.69, "largest_move_of_a_slab_atom_Å": 0.2, "wavenumbers_cm-1": "121 264 316 343 402 491 610 740 839 998 1104 1192 1295 3011 3028", "structure_Å": "C1 0.00 0.00 1.12; C2 -0.24 -1.06 2.06; H3 -0.84 -0.92 2.97; C4 0.35 -2.28 1.64; H5 0.34 -3.18 2.27; Rh(s) 1.45 0.87 0.12; Rh(s) -1.18 -1.79 0.20; Rh(s) -1.27 1.01 0.07; Rh(s) 1.56 -1.87 0.08"}, "run_times": ["a search for a fragment's poses with the learned potential PET-MAD (85 atoms): 657 s on 16 vCPUs (Intel Xeon).", "relaxations with a learned potential, and not DFT (85 atoms): 10 s on one shared H100.", "rev-vdW-DF2 relaxation of a slab, 4 runs (80 to 85 atoms): 67 to 138 s each on 16 vCPUs (AMD EPYC, Intel Xeon).", "rev-vdW-DF2 single point on a slab, with a search for lower electronic states, 3 runs (80 to 85 atoms): 26 to 531 s each on 16 vCPUs (AMD EPYC).", "r²SCAN+rVV10 single point on a slab, with a search for lower electronic states, 2 runs (80 to 85 atoms): 309 to 357 s each on 16 vCPUs (Intel Xeon).", "optB88-vdW single point on a slab, with a search for lower electronic states, 2 runs (80 to 85 atoms): 53 to 98 s each on 16 vCPUs (AMD EPYC, Intel Xeon).", "RPBE single point on a slab, with a search for lower electronic states, 2 runs (80 to 85 atoms): 41 to 129 s each on 16 vCPUs (Intel Xeon).", "rev-vdW-DF2 force constants of an adsorbate by finite differences in the DFT code (85 atoms): 2,919 s on 16 vCPUs (Intel Xeon)."]}